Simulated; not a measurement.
{"material": "Pnma Co₂Si(001) on Fm-3m CoSi₂(111)", "family": "joints between two conductors", "design": {"substrate": "CoSi2", "film": "Co2Si", "fit": 1}, "method": "One abrupt interface between two stoichiometric slabs in vacuum, at 0 K, with the film strained to the substrate. Indices are on the axes of each space group's standard setting. Each crystal was relaxed beforehand in r²SCAN+rVV10 in VASP. The learned potential PET-MAD ranked its faces and endings, and with D3 chose the arrangement, and but for magnetic metals and some other magnets set the film's thinning and inner displacements and each slab's far face, which DFT holds as they are. r²SCAN+rVV10 in our DFT code (PAW, 480 eV, dipole correction) relaxed up to 6 Å on each side of the interface, and the same atoms of each slab alone, for up to three pairs of endings. The values are those of the pair with the highest work of separation less the cost of its two cuts, which is the potential's less what the bare slabs gain in DFT.", "check_against_measurements": {"summary": "The works were compared with published values for 30 pairs. The 6 pairs of solid elements, whose values rest on estimated surface energies, were 0.27 J/m² off (root mean square), but the 24 of a metal on a carbide, nitride or boride, mostly measured as liquid drops and then raised by 28% (the median by which the solid metals' calculated surface energies exceed their liquids' measured surface tensions), were 1.3 J/m² too high on average, and their differences hardly beat predicting none (1.15 against 1.26 J/m²). The work functions of 41 faces, nearly all of elements, were 0.31 eV off, and 0.11 eV too low on average. Works between other compounds, and the distance, are unchecked. About a fifth of the library was added after this comparison: most of its magnets, ordered alloys and semimetals, every crystal of over 24 atoms, and those with Pr, Nd or a noble gas.", "properties": {"work of separation": {"bar": "missed, with an error in a change of 1.18 J/m², against a bar of 0.45 and 1.44 for predicting no change", "least_change_taken_as_resolved": "1.45 J/m²"}, "contact potential": {"bar": "missed, with an error in a change of 0.41 eV, against a bar of 0.30 and 0.82 for predicting no change", "least_change_taken_as_resolved": "0.45 eV"}}}, "warnings": ["Co₂Si is taken to have no magnetic order, and so has no spin here, whether or not r²SCAN would give it a moment.", "Nothing tests how far the two crystals would react in time, or whether this interface could be grown. Other faces, endings or oxygen contents can give very different values."], "substrate": {"formula": "CoSi2", "space_group": "Fm-3m", "lattice_lengths_A": [5.308, 5.308, 5.308], "face": "(111)", "cells_in_the_ending": 1, "outer_planes_before_relaxing": "Si, Co at 0.8 Å, Si at 1.5 Å", "on_the_relaxed_bare_face": "each element's outermost atom lies at a depth of 0.0 Å for Si and 0.6 Å for Co", "bare_work_function_eV": 5.23}, "film": {"formula": "Co2Si", "space_group": "Pnma", "lattice_lengths_A": [4.798, 3.659, 6.982], "face": "(001)", "cells_in_the_ending": 1, "outer_planes_before_relaxing": "CoSi, Co at 1.1 Å, Co at 1.5 Å, CoSi at 2.4 Å", "on_the_relaxed_bare_face": "each element's outermost atom lies at a depth of 0.0 Å for Co and 0.1 Å for Si", "note": "The lattice lengths are the unstrained crystal's, and the bare levels the strained film's.", "bare_work_function_eV": 4.87}, "fit": "4 cells of Co₂Si(001) on 6 of CoSi₂(111), with [010] along [10-1], in 73.2 Å² and 168 atoms; the film is strained by +2.6% and +1.6% in the plane and −1.4% along its normal", "values": {"work_of_separation_J_per_m2": 3.48, "shortest_distance_across_A": 2.08, "contact_potential_eV": -0.36}, "standard_errors": {}, "definitions": {"work_of_separation_J_per_m2": "The energy to part the interface into two relaxed slabs, with the film still strained.", "shortest_distance_across_A": "The shortest distance between an atom of the substrate and one of the film.", "contact_potential_eV": "The film's work function less the substrate's, on the bare faces that join."}, "search": ["the learned potential PET-MAD, with D3's dispersion, relaxed 32 placings, and has a work of separation of 3.71 J/m² for this one", "CoSi₂ ends, before relaxing and in one cell of its face, in Si, Co at 0.8 Å, Si at 1.5 Å", "Co₂Si ends, before relaxing and in one cell of its face, in CoSi, Co at 1.1 Å, Co at 1.5 Å, CoSi at 2.4 Å"], "other_endings": [], "bonding": "shortest distance across 2.08 Å (Co–Si, the film's atom first); contacts within 1.17 times their covalent radii and 0.7 Å of both atoms' shortest: Co–Si 27.3 per nm² at 2.08–2.62 Å, Si–Si 5.5 per nm² at 2.31–2.38 Å, Si–Co 5.5 per nm² at 2.38–2.68 Å, Co–Co 13.7 per nm² at 2.51–2.85 Å", "structure": {"cell_A": [[3.753, 0.0, 0.0], [0.0, 19.503, 0.0], [0.0, 0.0, 38.4]], "symbols": "Si Co Si Si Co Si Si Co Si Si Co Si Si Co Si Si Co Si Si Co Si Si Co Si Si Co Si Si Co Si Si Co Si Si Co Si Si Co Si Si Co Si Si Co Si Si Co Si Si Co Si Si Co Si Si Co Si Si Co Si Si Co Si Si Co Si Si Co Si Si Co Si Co Si Co Co Si Co Co Si Co Co Si Co Co Si Co Co Si Co Co Si Co Co Si Co Co Si Co Co Si Co Co Si Co Co Si Co Co Si Co Co Si Co Co Si Co Co Si Co Co Si Co Co Si Co Co Si Co Co Si Co Co Si Co Co Si Co Co Si Co Co Si Co Co Si Co Co Si Co Co Si Co Co Si Co Co Si Co Co Si Co Co Si Co Co Si Co", "substrate_atoms": 72, "positions_from_the_learned_potential_A": [[3.75, 2.17, 7.04], [3.75, 19.5, 7.66], [1.87, 1.08, 8.43], [3.75, 0.0, 9.96], [1.87, 1.08, 10.73], [3.75, 2.17, 11.5], [1.85, 1.08, 13.0], [3.66, 2.16, 13.81], [0.17, 19.49, 14.52], [3.6, 2.18, 16.03], [0.47, 19.48, 16.8], [2.55, 0.97, 17.82], [1.87, 5.42, 7.04], [1.87, 3.25, 7.66], [3.75, 4.33, 8.43], [1.87, 3.25, 9.96], [3.75, 4.33, 10.73], [1.87, 5.42, 11.5], [3.63, 4.32, 13.02], [1.72, 5.37, 13.82], [1.77, 3.21, 14.59], [1.57, 5.33, 16.02], [1.63, 3.11, 17.02], [3.31, 4.38, 17.66], [3.75, 8.67, 7.04], [3.75, 6.5, 7.66], [1.87, 7.58, 8.43], [3.75, 6.5, 9.96], [1.87, 7.58, 10.73], [3.75, 8.67, 11.5], [1.74, 7.56, 13.03], [3.59, 8.66, 13.78], [3.58, 6.5, 14.54], [3.36, 8.65, 16.03], [3.42, 6.46, 16.84], [1.58, 7.56, 17.38], [1.87, 11.92, 7.04], [1.87, 9.75, 7.66], [3.75, 10.83, 8.43], [1.87, 9.75, 9.96], [3.75, 10.84, 10.73], [1.87, 11.92, 11.5], [0.03, 10.83, 13.0], [1.96, 11.91, 13.81], [1.7, 9.74, 14.53], [2.03, 11.93, 16.03], [1.4, 9.73, 16.8], [3.06, 10.72, 17.83], [3.75, 15.17, 7.04], [3.75, 13.0, 7.66], [1.87, 14.08, 8.43], [3.75, 13.0, 9.96], [1.87, 14.09, 10.73], [3.75, 15.17, 11.5], [2.0, 14.07, 13.02], [0.15, 15.13, 13.82], [0.11, 12.96, 14.59], [0.3, 15.08, 16.02], [0.25, 12.86, 17.02], [2.32, 14.13, 17.68], [1.87, 18.42, 7.04], [1.87, 16.25, 7.66], [3.75, 17.34, 8.43], [1.87, 16.25, 9.96], [3.75, 17.34, 10.73], [1.87, 18.42, 11.5], [0.14, 17.31, 13.03], [2.04, 18.41, 13.78], [2.05, 16.24, 14.54], [2.26, 18.4, 16.03], [2.21, 16.21, 16.84], [0.29, 17.31, 17.38], [2.81, 8.83, 31.36], [2.81, 11.19, 31.23], [0.94, 7.6, 30.51], [0.93, 10.09, 30.14], [2.81, 8.97, 29.21], [2.81, 11.5, 28.98], [0.93, 8.28, 28.15], [0.94, 10.85, 27.9], [2.81, 9.75, 27.08], [2.81, 12.18, 26.63], [0.94, 8.45, 25.86], [0.94, 10.75, 25.62], [2.81, 9.07, 24.7], [2.81, 11.37, 24.46], [0.95, 7.63, 23.67], [0.95, 10.06, 23.25], [2.84, 8.89, 22.44], [2.81, 11.54, 22.23], [0.97, 8.28, 21.31], [0.94, 10.89, 21.14], [2.85, 9.77, 20.24], [2.81, 12.19, 19.94], [0.94, 8.83, 19.2], [1.08, 11.01, 18.91], [2.81, 13.7, 31.36], [2.81, 16.06, 31.23], [0.94, 12.48, 30.51], [0.93, 14.97, 30.14], [2.81, 13.85, 29.21], [2.81, 16.38, 28.98], [0.93, 13.16, 28.15], [0.94, 15.73, 27.9], [2.81, 14.62, 27.08], [2.81, 17.06, 26.63], [0.94, 13.33, 25.86], [0.94, 15.62, 25.62], [2.81, 13.94, 24.7], [2.81, 16.24, 24.46], [0.93, 12.52, 23.71], [0.89, 14.99, 23.22], [2.76, 13.88, 22.44], [2.74, 16.36, 22.09], [0.88, 13.23, 21.42], [0.82, 15.78, 20.82], [2.63, 14.6, 20.11], [2.86, 17.07, 19.49], [0.83, 13.25, 19.28], [0.47, 15.23, 18.34], [2.81, 18.58, 31.36], [2.81, 1.44, 31.23], [0.94, 17.36, 30.51], [0.93, 0.34, 30.14], [2.81, 18.72, 29.21], [2.81, 1.75, 28.98], [0.93, 18.04, 28.15], [0.94, 1.1, 27.9], [2.81, 19.5, 27.08], [2.81, 2.43, 26.63], [0.94, 18.2, 25.86], [0.94, 1.0, 25.62], [2.81, 18.82, 24.7], [2.81, 1.62, 24.46], [0.92, 17.38, 23.67], [0.92, 0.31, 23.25], [2.78, 18.65, 22.44], [2.81, 1.79, 22.23], [0.89, 18.03, 21.3], [0.93, 1.14, 21.14], [2.77, 0.02, 20.23], [2.81, 2.44, 19.94], [0.93, 18.58, 19.2], [0.79, 1.26, 18.9], [2.81, 3.95, 31.36], [2.81, 6.31, 31.23], [0.94, 2.73, 30.51], [0.93, 5.21, 30.14], [2.81, 4.1, 29.21], [2.81, 6.62, 28.98], [0.93, 3.41, 28.15], [0.94, 5.98, 27.9], [2.81, 4.87, 27.08], [2.81, 7.31, 26.63], [0.94, 3.58, 25.86], [0.94, 5.87, 25.62], [2.81, 4.19, 24.7], [2.81, 6.49, 24.46], [0.94, 2.76, 23.71], [0.98, 5.24, 23.22], [2.86, 4.13, 22.44], [2.88, 6.61, 22.09], [0.99, 3.48, 21.42], [1.05, 6.03, 20.83], [2.98, 4.85, 20.11], [2.76, 7.32, 19.49], [1.03, 3.5, 19.28], [1.4, 5.47, 18.33]], "relaxed_positions_A": [[3.75, 2.17, 7.04], [3.75, 19.5, 7.66], [1.87, 1.08, 8.43], [3.75, 0.0, 9.96], [1.87, 1.08, 10.73], [3.75, 2.17, 11.5], [1.82, 1.1, 13.0], [3.64, 2.19, 13.8], [0.14, 19.52, 14.52], [3.54, 2.23, 16.02], [0.45, 19.56, 16.81], [2.61, 1.08, 17.91], [1.87, 5.42, 7.04], [1.87, 3.25, 7.66], [3.75, 4.33, 8.43], [1.87, 3.25, 9.96], [3.75, 4.33, 10.73], [1.87, 5.42, 11.5], [3.63, 4.35, 13.02], [1.73, 5.41, 13.82], [1.74, 3.24, 14.58], [1.57, 5.35, 16.03], [1.58, 3.14, 17.01], [3.33, 4.36, 17.67], [3.75, 8.67, 7.04], [3.75, 6.5, 7.66], [1.87, 7.58, 8.43], [3.75, 6.5, 9.96], [1.87, 7.58, 10.73], [3.75, 8.67, 11.5], [1.75, 7.58, 13.03], [3.61, 8.68, 13.8], [3.58, 6.52, 14.56], [3.37, 8.68, 16.05], [3.41, 6.49, 16.9], [1.58, 7.61, 17.41], [1.87, 11.92, 7.04], [1.87, 9.75, 7.66], [3.75, 10.83, 8.43], [1.87, 9.75, 9.96], [3.75, 10.84, 10.73], [1.87, 11.92, 11.5], [0.05, 10.86, 13.0], [1.98, 11.94, 13.8], [1.73, 9.77, 14.52], [2.08, 11.98, 16.02], [1.42, 9.81, 16.81], [3.02, 10.83, 17.91], [3.75, 15.17, 7.04], [3.75, 13.0, 7.66], [1.87, 14.08, 8.43], [3.75, 13.0, 9.96], [1.87, 14.09, 10.73], [3.75, 15.17, 11.5], [1.99, 14.1, 13.02], [0.14, 15.16, 13.82], [0.13, 13.0, 14.58], [0.3, 15.1, 16.03], [0.29, 12.88, 17.01], [2.3, 14.11, 17.67], [1.87, 18.42, 7.04], [1.87, 16.25, 7.66], [3.75, 17.34, 8.43], [1.87, 16.25, 9.96], [3.75, 17.34, 10.73], [1.87, 18.42, 11.5], [0.12, 17.34, 13.03], [2.01, 18.43, 13.8], [2.04, 16.27, 14.56], [2.25, 18.43, 16.05], [2.21, 16.24, 16.9], [0.29, 17.36, 17.41], [2.81, 8.86, 31.45], [2.81, 11.22, 31.32], [0.93, 7.63, 30.59], [0.93, 10.12, 30.23], [2.81, 9.0, 29.3], [2.81, 11.53, 29.07], [0.93, 8.31, 28.24], [0.93, 10.88, 27.99], [2.81, 9.78, 27.16], [2.81, 12.21, 26.72], [0.93, 8.48, 25.95], [0.93, 10.78, 25.71], [2.81, 9.1, 24.79], [2.81, 11.4, 24.55], [0.94, 7.66, 23.75], [0.93, 10.1, 23.33], [2.82, 8.91, 22.53], [2.79, 11.56, 22.33], [0.95, 8.31, 21.37], [0.91, 10.93, 21.22], [2.81, 9.77, 20.3], [2.77, 12.21, 20.06], [0.9, 8.84, 19.25], [1.04, 11.03, 18.98], [2.81, 13.73, 31.45], [2.81, 16.09, 31.32], [0.93, 12.51, 30.59], [0.93, 14.99, 30.23], [2.81, 13.88, 29.3], [2.81, 16.4, 29.07], [0.93, 13.19, 28.24], [0.93, 15.76, 27.99], [2.81, 14.65, 27.16], [2.81, 17.09, 26.72], [0.93, 13.36, 25.95], [0.93, 15.65, 25.71], [2.81, 13.97, 24.79], [2.81, 16.27, 24.55], [0.93, 12.57, 23.78], [0.89, 15.03, 23.29], [2.76, 13.91, 22.52], [2.75, 16.38, 22.15], [0.87, 13.28, 21.47], [0.82, 15.81, 20.88], [2.61, 14.61, 20.13], [2.88, 17.11, 19.53], [0.8, 13.26, 19.31], [0.43, 15.25, 18.36], [2.81, 18.61, 31.45], [2.81, 1.47, 31.32], [0.93, 17.38, 30.59], [0.93, 0.37, 30.23], [2.81, 18.75, 29.3], [2.81, 1.78, 29.07], [0.93, 18.07, 28.24], [0.93, 1.13, 27.99], [2.81, 19.53, 27.16], [2.81, 2.46, 26.72], [0.93, 18.23, 25.95], [0.93, 1.03, 25.71], [2.81, 18.85, 24.79], [2.81, 1.65, 24.55], [0.92, 17.42, 23.75], [0.93, 0.35, 23.33], [2.8, 18.66, 22.53], [2.83, 1.81, 22.33], [0.92, 18.06, 21.37], [0.96, 1.18, 21.22], [2.81, 0.02, 20.3], [2.86, 2.46, 20.06], [0.97, 18.59, 19.25], [0.82, 1.28, 18.98], [2.81, 3.98, 31.45], [2.81, 6.34, 31.32], [0.93, 2.76, 30.59], [0.93, 5.24, 30.23], [2.81, 4.12, 29.3], [2.81, 6.65, 29.07], [0.93, 3.44, 28.24], [0.93, 6.01, 27.99], [2.81, 4.9, 27.16], [2.81, 7.34, 26.72], [0.93, 3.6, 25.95], [0.93, 5.9, 25.71], [2.81, 4.22, 24.79], [2.81, 6.52, 24.55], [0.94, 2.81, 23.78], [0.98, 5.28, 23.29], [2.86, 4.16, 22.52], [2.87, 6.63, 22.15], [1.0, 3.53, 21.47], [1.05, 6.06, 20.88], [3.01, 4.86, 20.13], [2.75, 7.36, 19.53], [1.07, 3.51, 19.31], [1.44, 5.5, 18.36]], "largest_force_eV_per_A": 0.021}, "notes_on_the_results": {"warnings": ["Co₂Si relaxed to a volume 6% under that of the measured structure from which it started."]}, "run_times": ["structure search with the learned potential PET-MAD and D3 (168 atoms): 300 s on 16 vCPUs (AMD EPYC).", "r²SCAN+rVV10 relaxation of a slab in our DFT code, 3 runs (72 to 168 atoms): 95 to 713 s each on 16 vCPUs (AMD EPYC, Intel Xeon).", "r²SCAN+rVV10 single point of a slab in our DFT code, 3 runs (72 to 168 atoms): 50 to 737 s each on 16 vCPUs (AMD EPYC)."]}